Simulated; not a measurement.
{"material": "amorphous Ta₂O₅", "defect": "F in place of O", "method": "These results are calculated by density functional theory, in the hybrid HSE06 unless a key names another functional. The film is modelled by 6 periodic cells, with no surface, which were chosen from 8 for a low energy and a wide gap. First the learned potential PET-MAD-S 1.6 quenched them from the melt at about 70 K/ps, with springs to keep hot anions from pairing. r²SCAN then aged each by keeping whichever of over 100 local disturbances lowered it, and r²SCAN+rVV10 relaxed it to zero stress. Plain r²SCAN then relaxed its atoms once more. Each site is a random O atom of a cell. The film only relaxes about the defect, and isn't melted or annealed with it, so an impurity that was there during growth may be bonded otherwise. Our plane-wave PAW DFT code relaxed each charge at fixed volume and spin, first in r²SCAN (500 eV) from distorted starts and from the neighbouring charges' structures, and then in HSE06 (450 eV) from the best of those, at Γ. Spin–orbit coupling and zero-point motion are left out. Charged cells have Kumagai and Oba's correction, and vertical levels that of Gake et al., both in our own code, with the film's dielectric constants from perturbation theory in r²SCAN, at Γ in one to three of its cells.", "known_error": "In our tests, mostly on vacancies, H and main-group guests in oxides and nitrides, a site's thermodynamic level in HSE06 moved by 0.05 eV in VASP at the same structures (root mean square), by 0.2 in a cell four times as large, and by 0.2 with 60% more starts, which moved a mean of six sites by 0.1. Most hardly moved, and a few by 1 eV or more. Those starts moved HSE06's vertical levels by 0.4 eV, and formation energies in both HSE06 and r²SCAN by 0.2, apart from two sites in Si₃N₄. Where we compared them, HSE06's gaps of such cells lay from about 1.5 eV under measured ones (SiO₂ and AlN) to about 1 over (Nb₂O₅), so whether a level near an edge is in a real film's gap isn't settled.", "check_against_measurements": "In HSE06, eleven vertical levels in amorphous oxides were 0.9 eV from measured absorption, photoemission and detrapping energies (root mean square), which misses our bar of 0.6, though an absorption also has the attraction that these leave out. The error in a change was 1.2 eV, against 2.1 for predicting none. HSE06's thermodynamic levels in two silicate glasses failed against redox potentials in melts: under 80% of pairs were in order, and changes were worse than predicting none. A melt compensates each charge and these cells don't, and the errors follow the defect's charge, by about 1 eV for each unit.", "definitions": "A level is the Fermi level at which two relaxed charges are equal in energy, whatever barrier lies between them. A vertical level keeps the atoms of its first charge, and has no attraction between electron and hole. Each method's edges are its own highest filled and lowest empty levels of the same cell with nothing added. They can be tail states, and they and the film's own traps can lie on the miscoordinated atoms that a fast quench leaves. U is the level at which a charge gains an electron less that at which it loses one. It is given only at sites where every carrier is on or beside the defect, so its mean needn't be the difference of the mean levels. A carrier counts as spread if under about half of it lies in a sphere of 15 atoms' volume. So small a cell can't hold a shallow, hydrogen-like state. A state with no unpaired electron is spin-restricted. Each method has its own state of each charge, which is the lowest that it found, except that one with a spread carrier has to be 0.7 eV lower to count, and one with a carrier trapped elsewhere 0.5 eV. Charges that weren't tried can be lower, as the film itself can trap further carriers. A bond is any contact within 0.45 Å of the covalent radii's sum that no third atom bridges at over 80°. Formation energies have the Fermi level at the method's own valence edge, and exchange atoms with F₂ molecules and O₂ molecules. They leave out what the glass itself gained, where undoing the defect shows a gain. An atom's spin or share is that in its Voronoi cell.", "charges_tried": ["+1", "0", "−1"], "site": "6 of 6", "place_angstrom": [1.93, 5.25, 3.95], "bonds_of_the_O_that_was_there_in_r2scan": "Ta at 1.93, Ta at 1.94 Å", "the_host_cells_atoms_by_number_of_bonds_in_r2scan": {"O": {"2": 54, "3": 21}, "Ta": {"4": 1, "5": 9, "6": 18, "7": 2}}, "structure_before_relaxing_made_from_the_r2scan_host": {"lattice_angstrom": [[11.771, -0.259, -0.158], [-0.258, 11.714, 0.072], [-0.147, 0.063, 10.835]], "positions_angstrom": {"O1": [6.88, 5.65, 2.78], "O2": [3.8, 0.93, 8.19], "O3": [10.75, 1.14, 3.87], "O4": [6.19, 8.53, 7.12], "O5": [8.62, 11.17, 3.33], "O6": [0.07, 5.25, 7.31], "O7": [11.25, 5.93, 4.68], "O8": [5.7, 2.17, 9.89], "O9": [7.59, 6.25, 7.73], "O10": [4.79, 5.9, 7.98], "O11": [0.36, 3.97, 9.86], "O12": [8.88, 4.71, 0.42], "O13": [8.34, 9.63, 6.53], "O14": [4.68, 4.22, 3.54], "O15": [10.03, 8.7, 3.91], "O16": [6.92, 3.32, 1.42], "O17": [3.72, 3.0, 0.75], "O18": [0.02, 7.33, 10.18], "O19": [7.99, 8.76, 2.0], "O20": [2.47, 4.02, 6.28], "O21": [2.38, 10.32, 9.46], "O22": [5.54, 10.63, 3.24], "O23": [1.29, 1.76, 7.26], "O24": [2.24, 11.01, 6.67], "O25": [4.18, 1.75, 5.39], "O26": [5.2, 10.63, 8.81], "O27": [0.22, 9.36, 5.98], "O28": [8.71, 3.28, 3.51], "O29": [5.91, 9.42, 0.52], "O30": [2.63, 3.12, 8.89], "O31": [11.24, 0.87, 9.79], "O32": [4.19, 6.58, 5.5], "O33": [7.0, 7.18, 4.82], "O34": [10.67, 11.43, 1.7], "O35": [6.95, 1.12, 4.34], "O36": [3.32, 9.97, 1.47], "O37": [2.08, 2.46, 3.25], "O38": [4.24, 0.28, 0.14], "O39": [1.94, 1.11, 10.06], "O40": [7.75, 3.27, 7.35], "O41": [1.88, 0.48, 1.67], "O42": [-0.07, 3.37, 5.35], "O43": [5.27, 11.01, 6.23], "O44": [9.28, 1.61, 5.73], "O45": [8.77, 1.92, 9.84], "O46": [9.37, 9.86, 0.3], "O47": [9.12, 7.62, 10.1], "O48": [10.74, 8.2, 1.55], "O49": [4.25, 6.86, 3.08], "O50": [7.81, 0.35, 7.66], "O51": [9.7, 5.87, 2.59], "O52": [6.9, 6.97, 10.6], "O53": [10.74, 9.3, 8.57], "O54": [1.86, 6.74, 6.01], "O55": [1.03, 7.52, 3.08], "O56": [8.87, 1.57, 1.63], "O57": [0.51, 10.06, 0.28], "O58": [6.21, 4.84, 5.71], "O59": [0.43, 10.75, 3.52], "O60": [9.99, 5.4, 8.98], "O61": [2.64, 8.86, 4.65], "O62": [4.86, 3.24, 7.58], "O63": [4.79, 1.31, 2.74], "O64": [1.16, 0.84, 4.98], "O65": [9.68, 7.58, 6.49], "O66": [11.65, 2.16, 1.5], "O67": [6.76, 0.35, 0.83], "O68": [10.55, 11.29, 6.5], "O69": [6.91, 4.48, 9.39], "O70": [3.49, 8.67, 7.61], "O71": [2.02, 6.32, 8.67], "O72": [3.15, 11.3, 4.21], "O73": [10.78, 2.15, 7.67], "O74": [7.52, 9.66, 9.23], "Ta75": [7.51, 8.73, 10.9], "Ta76": [8.28, 4.61, 2.24], "Ta77": [7.33, 2.0, 0.21], "Ta78": [5.55, 5.86, 4.2], "Ta79": [9.51, 9.79, 2.37], "Ta80": [8.82, 1.89, 7.7], "Ta81": [6.67, 10.31, 7.66], "Ta82": [0.74, 2.27, 9.05], "Ta83": [7.74, 7.66, 6.42], "Ta84": [3.79, 2.84, 2.63], "Ta85": [1.61, 10.39, 4.97], "Ta86": [8.26, 5.8, 9.72], "Ta87": [5.14, 0.19, 4.53], "Ta88": [2.67, 7.04, 4.08], "Ta89": [10.46, 1.18, 0.57], "Ta90": [0.7, 1.01, 3.05], "Ta91": [11.39, 1.3, 5.82], "Ta92": [3.27, 2.45, 6.86], "Ta93": [0.82, 4.99, 5.5], "Ta94": [3.26, 6.86, 7.36], "Ta95": [0.15, 5.69, 9.08], "Ta96": [8.71, 1.35, 3.82], "Ta97": [3.45, 10.6, 8.03], "Ta98": [10.39, 9.36, 6.75], "Ta99": [3.81, 2.0, 9.96], "Ta100": [5.1, 10.8, 1.44], "Ta101": [10.8, 8.6, 10.43], "Ta102": [10.94, 7.14, 3.25], "Ta103": [6.14, 4.61, 7.6], "Ta104": [2.13, 10.98, 0.42], "F105": [1.93, 5.25, 3.95]}}, "gap_in_hse06_ev": 4.88, "gap_in_r2scan_ev": 3.79, "levels": [{"charges": "+1/0", "above_valence_edge_in_hse06_ev": 4.58, "below_conduction_edge_in_hse06_ev": 0.3, "above_valence_edge_in_r2scan_ev": 3.69, "notes_on_hse06": ["Here a carrier lies mainly on the film's atoms beyond the defect's first neighbours at charge 0, in a trap that the film has anyway or that the defect made."]}, {"charges": "0/−1", "above_valence_edge_in_hse06_ev": 4.66, "below_conduction_edge_in_hse06_ev": 0.22, "above_valence_edge_in_r2scan_ev": 3.77, "notes_on_hse06": ["Here a carrier lies mainly on the film's atoms beyond the defect's first neighbours at charge 0 and −1, in a trap that the film has anyway or that the defect made."]}], "states_in_hse06": [{"charge": "+1", "unpaired_electrons": 0, "lowest_of_the_charges_tried_at_fermi_levels": "below 4.58 eV", "formation_energy_in_hse06_ev": -4.28, "formation_energy_in_r2scan_ev": -3.5, "correction_included_in_hse06_ev": 0.06, "bonds_of_the_added_F": "Ta at 2.10, Ta at 2.10 Å", "unpaired_electrons_tried_in_either_method": [0], "starts": {"HSE06": 1, "r²SCAN": 7}, "largest_force_ev_per_angstrom": 0.036, "relaxed_positions_of_atoms_that_moved_over_0.15_angstrom": {"Ta93": [0.75, 4.97, 5.65]}}, {"charge": "0", "unpaired_electrons": 1, "carriers": "some trapped elsewhere in the film", "lowest_of_the_charges_tried_at_fermi_levels": "above 4.58 eV and below 4.66 eV", "formation_energy_in_hse06_ev": 0.3, "formation_energy_in_r2scan_ev": 0.19, "bonds_of_the_added_F": "Ta at 2.09, Ta at 2.11 Å", "atoms_with_most_spin": [{"atom": "Ta96", "spin": 0.5, "from_the_added_atom_angstrom": 6.3, "bonds": "O at 1.86, O at 2.02, O at 2.02, O at 2.09, O at 2.13, O at 2.14 Å"}], "other_minima": [{"uncorrected_energy_over_this_in_hse06_ev": 0.07, "unpaired_electrons": 1}], "unpaired_electrons_tried_in_either_method": [1], "starts": {"HSE06": 3, "r²SCAN": 8}, "largest_force_ev_per_angstrom": 0.038, "relaxed_positions_of_atoms_that_moved_over_0.15_angstrom": {"O5": [8.79, 11.07, 3.35], "O7": [11.31, 5.81, 4.56], "O15": [10.14, 8.56, 3.89], "O19": [8.23, 8.74, 2.02], "O29": [6.01, 9.35, 0.62], "O46": [9.52, 9.81, 0.3], "O48": [10.93, 8.14, 1.51], "O52": [7.02, 6.93, 10.77], "O55": [1.11, 7.32, 3.03], "O59": [0.19, 10.76, 3.54], "Ta75": [7.63, 8.71, 11.01], "Ta79": [9.77, 9.83, 2.41], "Ta85": [1.52, 10.51, 4.93], "Ta93": [0.76, 5.0, 5.65]}}, {"charge": "−1", "unpaired_electrons": 2, "carriers": "some trapped elsewhere in the film", "lowest_of_the_charges_tried_at_fermi_levels": "above 4.66 eV", "formation_energy_in_hse06_ev": 4.96, "formation_energy_in_r2scan_ev": 3.96, "correction_included_in_hse06_ev": 0.09, "bonds_of_the_added_F": "Ta at 2.10, Ta at 2.12 Å", "atoms_with_most_spin": [{"atom": "Ta96", "spin": 0.54, "from_the_added_atom_angstrom": 6.3, "bonds": "O at 1.88, O at 2.01, O at 2.03, O at 2.08, O at 2.16, O at 2.16 Å"}, {"atom": "Ta82", "spin": 0.33, "from_the_added_atom_angstrom": 6.1, "bonds": "O at 1.96, O at 1.97, O at 1.97, O at 1.98, O at 2.14, O at 2.16 Å"}, {"atom": "Ta89", "spin": 0.3, "from_the_added_atom_angstrom": 6.1, "bonds": "O at 1.86, O at 1.89, O at 1.93, O at 2.02, O at 2.12 Å"}], "other_minima": [{"uncorrected_energy_over_this_in_hse06_ev": 0.31, "unpaired_electrons": 0, "carriers": "some spread over the cell"}], "unpaired_electrons_tried_in_either_method": [0, 2], "starts": {"HSE06": 2, "r²SCAN": 14}, "largest_force_ev_per_angstrom": 0.023, "relaxed_positions_of_atoms_that_moved_over_0.15_angstrom": {"O5": [8.82, 11.07, 3.3], "O6": [-0.05, 5.34, 7.3], "O7": [11.3, 5.79, 4.53], "O15": [10.17, 8.54, 3.89], "O19": [8.32, 8.73, 2.03], "O29": [6.07, 9.33, 0.65], "O31": [11.29, 0.53, 9.69], "O34": [10.78, 11.54, 1.57], "O36": [3.39, 9.87, 1.34], "O37": [2.04, 2.54, 3.1], "O41": [1.92, 0.28, 1.81], "O43": [5.12, 11.01, 6.31], "O46": [9.58, 9.81, 0.29], "O48": [10.95, 8.13, 1.49], "O52": [7.07, 6.91, 10.84], "O53": [10.86, 9.2, 8.49], "O55": [1.11, 7.29, 3.0], "O59": [0.08, 10.74, 3.55], "O61": [2.53, 8.97, 4.51], "O63": [4.76, 1.44, 2.9], "O74": [7.58, 9.73, 9.37], "Ta75": [7.69, 8.69, 11.06], "Ta79": [9.9, 9.88, 2.4], "Ta81": [6.72, 10.29, 7.85], "Ta85": [1.49, 10.55, 4.92], "Ta88": [2.66, 7.2, 4.1], "Ta89": [10.49, 1.24, 0.3], "Ta90": [0.62, 1.12, 2.9], "Ta93": [0.75, 5.02, 5.65], "Ta96": [8.68, 1.28, 3.68], "Ta102": [10.96, 7.04, 3.11]}}]}